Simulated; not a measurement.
{"subject": "Segregation of Ti to the coincidence interface of Cu(111) with Ti(0001)", "series": ["Guests at the coincidence interface of Cu(111) with Ti(0001), in which the guest changes", "Ti at the interfaces of Cu (fcc), in which the other material or the faces that meet changes"], "method": "Plane-wave PAW r²SCAN, at a cutoff of 450 eV, with no spin–orbit coupling, zero-point energy or entropy. The periodic cell has 120 sites and one guest for every 0.66 nm² of the interface, 8.8 Å from its images. Its size is fixed, and its second interface, whose atoms are held, is 14.7 Å away across the Cu. The learned potential PET-MAD proposed forms at the interface from 19 starts. r²SCAN relaxed 5 of those forms, mostly the likeliest to be lowest. The perfect crystal, in a cell of 108 sites, was searched likewise. The starts had the guest both on sites and in holes, and an atom that it replaces goes to the perfect crystal. A guest beside a vacancy wasn't tried, and a large one may lie lower there. Nor was it tried on the sites of the Ti or inside that, where it may lie lower. Relaxations ran to 0.015 eV/Å, looser than the program's default, on 6 k-points with a Gaussian smearing of 0.25 eV. Each energy is a single point on 35 k-points, at a smearing of 0.15 eV, with a search for lower electronic states, extrapolated to no smearing. In those the program solves a few k-points and interpolates to the rest, which isn't its default, and the search's trials take a coarser mesh. The other cells' meshes are about as dense. The other methods are such single points on r²SCAN's lowest structures, scaled to their own volume of Cu: PBEsol (360 eV, lengths × 0.9964) and RPBE (360 eV, lengths × 1.0269). Neighbours are an element's atoms up to 1.25 times as far as its nearest. A Bader charge is left out where the program warned that the basins are ill-defined. A segregation energy is a form's energy less that of the guest's lowest form in the perfect crystal, so a negative one means that the interface binds it. Whether the guest would dissolve or precipitate isn't tested.", "known_errors": "In our tests on 6 cases at interfaces, twice the area moved the lowest segregation energy by 0.04 eV on average (8% of the mean size, and at most 0.11 eV), and the change in the work of separation by 0.07 eV on average (8% of the mean size, and at most 0.18 eV). Harder searches on other potentials found a form over 0.05 eV lower, in the bulk or at the interface, in none of 20 random cases, and on the faces in 4 of 20. None of those tests had a compound wire or SiO2. ", "lab_check": "Too few measurements could be compared to pass or fail our segregation energies at interfaces. Against the only one, a loosely measured enthalpy at Al's interface with Al₂O₃, r²SCAN bound the guest too weakly, by 57% of the measured size.", "clean_interface": {"method": "r²SCAN", "surface_cells_of_wire_and_partner": [4, 3], "angle_between_their_shortest_lattice_vectors_deg": 30.0, "wire_strain_percent": 0, "partner_principal_strains_percent": [-0.6, -0.6], "wire_thickness_A": 14.7, "partner_thickness_A": 9.2, "wire_atoms_in_a_full_layer": 12, "wire_atoms_added_at_the_interface": 0, "wires_outer_layers": [{"atoms": 12, "spacing_from_the_partners_first_layer_A": 2.27}], "pairs_across_the_interface": {"Cu-Ti": {"shortest_A": 2.49, "within_3.5_A": {"pairs_per_nm2": 54.2, "mean_A": 2.88}}}, "work_of_separation_J_m2": 3.37, "work_of_parting_one_layer_within_the_wire_J_m2": 2.93, "found_by": "learned potentials' searches over translations and the number of the wire's atoms, with the lowest forms relaxed in r²SCAN. The orientation and termination were chosen, and the interface was kept sharp."}, "in_the_perfect_crystal": [{"form": "in place of Cu", "r²SCAN": {"site_without_the_guest": {"neighbours": "12 Cu at a mean 2.53 Å", "Voronoi_volume_A3": 11.4}, "guest_to_neighbours_A": {"Cu": [2.57, 2.57, 2.57, 2.57, 2.57, 2.57, 2.57, 2.57, 2.57, 2.57, 2.57, 2.57]}, "guest_Voronoi_volume_A3": 12.0, "largest_move_of_the_host_A": 0.04, "guest_Bader_charge_e": 1.39, "guest_Hirshfeld_moment_muB": 0.0}, "PBEsol": {"guest_Hirshfeld_moment_muB": 0.0}, "RPBE": {"guest_Hirshfeld_moment_muB": 0.0}}], "at_the_interface": [{"form": "in place of Cu, 1.1 Å from the plane (the roomiest site)", "such_places_per_nm2": 13.55, "r²SCAN": {"site_without_the_guest": {"neighbours": "9 Cu at a mean 2.54 Å and 1 Ti at a mean 2.49 Å", "Voronoi_volume_A3": 12.5}, "guest_to_neighbours_A": {"Cu": [2.52, 2.58, 2.58, 2.59, 2.6, 2.6, 2.6, 2.62, 2.64], "Ti": [2.57, 3.14, 3.15]}, "guest_Voronoi_volume_A3": 13.3, "largest_move_of_the_host_A": 0.2, "guest_Hirshfeld_moment_muB": 0.39, "segregation_energy_eV": -0.11}, "PBEsol": {"guest_Hirshfeld_moment_muB": 0.0}, "RPBE": {"guest_Hirshfeld_moment_muB": 0.0}}, {"form": "in place of Cu, 1.1 Å from the plane", "such_places_per_nm2": 4.52, "r²SCAN": {"site_without_the_guest": {"neighbours": "9 Cu at a mean 2.55 Å and 3 Ti at a mean 2.75 Å", "Voronoi_volume_A3": 12.3}, "guest_to_neighbours_A": {"Cu": [2.47, 2.47, 2.47, 2.6, 2.6, 2.6, 2.66, 2.66, 2.66], "Ti": [2.84, 2.85, 2.85]}, "guest_Voronoi_volume_A3": 12.9, "largest_move_of_the_host_A": 0.11, "guest_Hirshfeld_moment_muB": 0.0, "segregation_energy_eV": -0.07}}, {"form": "in place of Cu, 3.2 Å from the plane", "such_places_per_nm2": 4.52, "r²SCAN": {"site_without_the_guest": {"neighbours": "12 Cu at a mean 2.53 Å", "Voronoi_volume_A3": 11.5}, "guest_to_neighbours_A": {"Cu": [2.54, 2.54, 2.54, 2.58, 2.58, 2.58, 2.58, 2.59, 2.59, 2.59, 2.59, 2.59]}, "guest_Voronoi_volume_A3": 12.1, "largest_move_of_the_host_A": 0.07, "guest_Bader_charge_e": 1.37, "guest_Hirshfeld_moment_muB": 0.0, "segregation_energy_eV": -0.03}}, {"form": "in place of Cu, 3.2 Å from the plane (the tightest site)", "such_places_per_nm2": 13.55, "r²SCAN": {"site_without_the_guest": {"neighbours": "12 Cu at a mean 2.54 Å", "Voronoi_volume_A3": 11.5}, "guest_to_neighbours_A": {"Cu": [2.54, 2.54, 2.56, 2.57, 2.57, 2.57, 2.58, 2.59, 2.59, 2.6, 2.62, 2.62]}, "guest_Voronoi_volume_A3": 12.1, "largest_move_of_the_host_A": 0.08, "guest_Bader_charge_e": 1.38, "guest_Hirshfeld_moment_muB": 0.0, "segregation_energy_eV": -0.02}}, {"form": "near a site of Cu, whose atom it has pushed into a hole, 1.1 Å from the plane", "such_places_per_nm2": 13.55, "r²SCAN": {"site_without_the_guest": {"neighbours": "9 Cu at a mean 2.54 Å and 1 Ti at a mean 2.49 Å", "Voronoi_volume_A3": 12.5}, "guest_off_that_site_A": 0.94, "guest_to_neighbours_A": {"Cu": [2.4, 2.4, 2.43, 2.47, 2.48, 2.58, 2.63, 2.72, 2.92], "Ti": [2.75, 2.86, 3.34, 3.41]}, "guest_Voronoi_volume_A3": 12.7, "largest_move_of_the_host_but_for_the_pushed_atom_A": 0.94, "guest_Hirshfeld_moment_muB": 0.0, "segregation_energy_eV": 1.38}}], "lowest_form": {"segregation_energy_eV": {"r²SCAN": -0.11, "PBEsol": -0.08, "RPBE": -0.09}, "agreement": "The methods agree on the sign. In r²SCAN, PBEsol and RPBE the interface binds the guest. They span 0.03 eV, or 27% of the largest."}, "cohesion": {"method": "The cell is parted between its two materials by 13 Å of vacuum, with a dipole correction, and relaxed. The change in the work of separation is the guest's energy on the faces less that in its lowest form at the interface (Rice and Wang's measure), so a positive one strengthens it and a negative one embrittles it. This is ideal brittle parting, with no plasticity, and it matters only as far as the guest gathers there. r²SCAN relaxed 4 of the potential's forms on the faces. The two materials stay joined at the cell's second interface.", "lab_check": "This sort missed its lab check, of the sign of a guest's effect on adhesion. With the guest in the lowest form that counted on either face, r²SCAN (in some cases r²SCAN+rVV10) had the right sign in 12 of 13 cases where it lowers a measured adhesion, and in 6 of 11 where it raises one (3 of 11 before we found values on oxides' faces unsound, and stopped counting them). With the guest kept on the wire's face those were 9 of 13 and 9 of 11. Most of the measurements are loose, and a bare face can be far more reactive than a real one.", "doubts": ["Some of these results are doubtful; see the notes after them."], "with_the_guest_on_the_face_of_the_wire": {"form": "in place of Cu, 1.9 Å beneath the outermost plane of the face of Cu", "r²SCAN": {"site_without_the_guest": {"neighbours": "12 Cu at a mean 2.52 Å", "Voronoi_volume_A3": 11.3}, "guest_to_neighbours_A": {"Cu": [2.53, 2.53, 2.53, 2.56, 2.56, 2.56, 2.56, 2.56, 2.56, 2.63, 2.64, 2.64]}, "guest_Voronoi_volume_A3": 12.0, "largest_move_of_the_host_A": 0.15, "guest_Bader_charge_e": 1.4, "guest_Hirshfeld_moment_muB": 0.0, "change_in_work_function_eV": -0.02, "segregation_energy_eV": -0.03}, "PBEsol": {"guest_Hirshfeld_moment_muB": 0.0}, "RPBE": {"guest_Hirshfeld_moment_muB": 0.0}, "change_in_work_of_separation_eV_per_guest": {"r²SCAN": 0.07, "PBEsol": 0.05, "RPBE": 0.06}, "at_this_coverage": {"r²SCAN": {"J_m2": 0.02, "percent_of_the_clean_work": 0.5}}, "agreement": "In r²SCAN and RPBE it raises the work of separation of the interface. In PBEsol the value is within 0.05 eV of zero. They span 0.02 eV, or 29% of the largest."}, "with_the_guest_on_the_face_of_the_other_material": {"form": "added, 1.8 Å beyond the outermost plane of the face of Ti", "r²SCAN": {"guest_to_neighbours_A": {"Ti": [2.27]}, "largest_move_of_the_host_A": 0.45, "guest_Hirshfeld_moment_muB": 1.61, "change_in_work_function_eV": -0.49, "segregation_energy_eV": 0.66}, "PBEsol": {"guest_Hirshfeld_moment_muB": 1.34}, "RPBE": {"guest_Hirshfeld_moment_muB": 1.53}, "change_in_work_of_separation_eV_per_guest": {"r²SCAN": 0.77, "PBEsol": 0.78, "RPBE": 0.84}, "at_this_coverage": {"r²SCAN": {"J_m2": 0.19, "percent_of_the_clean_work": 5.5}}, "agreement": "The methods agree on the sign. In r²SCAN, PBEsol and RPBE it raises the work of this parting, which isn't the easiest. They span 0.07 eV, or 8% of the largest."}, "notes_on_the_results": {"doubts": ["In r²SCAN, PBEsol and RPBE, on the faces, the cell without the guest is magnetic, and the guest can change its moments.", "The clean Cu parts more easily within itself, so this isn't where the joint would break, and its own atoms may also gain by staying on the other face."]}}, "structure": {"about": "The lowest form at the interface, relaxed in r²SCAN, in Å, from the guest outwards. The interface is normal to z.", "cell": [[7.585, 4.379, 0.0], [-7.585, 4.379, 0.0], [0.0, 0.0, 23.902]], "atoms": "Ti 0.00 0.00 0.00; Cu 1.25 -2.19 0.00; Ti -0.40 0.74 2.42; Cu -2.57 0.18 -0.05; Cu 1.16 2.30 -0.05; Cu -0.03 -1.45 -2.14; Cu -1.29 2.25 0.04; Cu 2.60 0.17 -0.06; Cu -1.42 -2.19 -0.06; Cu 1.26 0.79 -2.16; Cu -1.29 0.79 -2.16; Ti -0.33 -2.19 2.23; Ti 2.08 -0.79 2.22; Cu 2.48 -1.39 -2.12; Cu -2.56 -1.38 -2.12; Cu -0.04 2.97 -2.13; Ti -2.89 -0.82 2.23; Ti 2.19 2.10 2.23; Cu 3.65 -2.11 -0.05; Ti -2.89 2.14 2.22; Cu 0.01 -4.24 -0.07; Ti -0.39 3.60 2.22; Cu -3.81 -2.12 0.02; Cu 1.26 -3.60 -2.15; Cu -1.29 -3.61 -2.15; Cu 3.80 0.79 -2.14; Cu 1.24 -0.69 -4.20; Cu -1.28 -0.69 -4.20; Cu -3.82 0.79 -2.14; Cu -0.01 1.50 -4.21; Ti -1.25 -0.80 4.53; Ti 1.34 0.69 4.53; Cu -5.03 -0.03 -0.09; Cu 5.09 -0.05 -0.08; Cu -0.01 -2.89 -4.22; Cu 2.52 1.50 -4.22; Cu -2.55 1.50 -4.22; Ti 1.29 -2.21 4.50; Ti -1.26 2.21 4.52; Ti 4.66 0.72 2.24; Cu 5.03 -1.44 -2.14; Cu 2.51 -2.87 -4.20; Cu 3.77 -0.69 -4.19; Cu -2.54 -2.87 -4.20; Cu -5.08 -1.44 -2.14; Cu -3.81 -0.69 -4.20; Ti -3.73 0.69 4.45; Ti 1.29 3.59 4.44; Ti -1.22 -3.67 4.46; Ti 3.81 -0.77 4.45; Ti -5.44 0.72 2.24; Cu -0.01 0.03 -6.27; Ti 3.82 2.17 4.50; Cu 1.25 -2.16 -6.26; Cu -1.27 -2.16 -6.26; Cu 2.52 0.02 -6.26; Cu -2.54 0.03 -6.26; Cu 1.25 2.22 -6.26; Cu -1.27 2.22 -6.27; Ti -0.41 0.73 6.90; Ti -0.38 -2.21 6.90; Ti 2.13 -0.76 6.90; Ti -2.94 -0.76 6.90; Ti 2.14 2.18 6.90; Cu 6.30 -0.70 -4.20; Cu 3.78 -2.16 -6.27; Cu -6.34 -0.70 -4.20; Cu -0.01 -4.36 -6.27; Cu -3.80 -2.16 -6.27; Ti -2.92 2.17 6.89; Ti -0.40 3.63 6.89; Cu 5.04 0.03 -6.26; Cu -5.07 0.03 -6.26; Ti 4.65 0.72 6.88; Cu 1.26 0.75 -8.31; Cu -0.01 -1.44 -8.33; Cu -1.27 0.74 -8.33; Ti -5.46 0.72 6.88; Cu 2.52 -1.44 -8.33; Cu -2.53 -1.44 -8.33; Cu 0.00 2.93 -8.33; Cu -1.27 -3.63 -8.31; Cu -3.79 0.75 -8.31; Cu 1.26 -3.63 -8.33; Cu 3.79 0.74 -8.33; Ti -1.25 -0.74 9.12; Ti 1.28 0.72 9.12; Ti -1.25 2.18 9.13; Ti 1.28 -2.20 9.13; Cu 5.05 -1.44 -8.33; Cu -5.06 -1.44 -8.33; Ti -3.78 0.72 9.12; Ti 3.80 -0.74 9.12; Ti -3.78 -2.20 9.13; Cu 0.02 1.45 -10.37; Cu 1.27 -0.70 -10.38; Cu -1.26 -0.72 -10.42; Cu 2.51 1.46 -10.38; Cu -0.01 -2.92 -10.37; Cu -2.54 1.46 -10.38; Cu -2.51 -2.92 -10.37; Cu -3.79 -0.71 -10.38; Cu 3.79 -0.72 -10.41; Ti -6.31 -0.74 9.12; Ti 6.33 0.72 9.12; Cu 0.02 -0.01 11.37; Cu -5.03 1.46 -10.37; Cu -2.52 0.00 11.37; Cu 1.27 2.18 11.37; Cu -1.26 -2.20 11.37; Cu 2.54 0.00 11.37; Cu -1.25 2.18 11.57; Cu 1.28 -2.20 11.57; Cu 6.33 -0.70 -10.38; Cu -3.79 2.18 11.37; Cu -6.32 -0.72 -10.42; Cu -3.78 -2.20 11.57; Cu -5.04 -0.01 11.37; Cu 5.07 -0.01 11.37; Cu -7.57 0.00 11.37"}, "run_times": ["relaxations with the learned potential PET-MAD, which propose the guest's sites, 3 runs (108 to 120 atoms): 96 to 158 s each on 16 vCPUs (AMD EPYC).", "r²SCAN relaxation, 7 runs (108 to 120 atoms): 95 to 637 s each on 8 vCPUs (AMD EPYC).", "r²SCAN single point, with a search for lower electronic states, in the DFT code, 8 runs (108 to 121 atoms): 354 to 3,641 s each on 16 vCPUs (AMD EPYC, Intel Xeon).", "PBEsol stresses of the perfect crystal, for its lattice, in the DFT code (1 atoms): 4 s on 16 vCPUs (AMD EPYC).", "PBEsol single point, with a search for lower electronic states, in the DFT code, 2 runs (108 atoms): 319 to 601 s each on 8 vCPUs (AMD EPYC).", "RPBE stresses of the perfect crystal, for its lattice, in the DFT code (1 atoms): 5 s on 16 vCPUs (AMD EPYC).", "RPBE single point, with a search for lower electronic states, in the DFT code, 2 runs (108 atoms): 466 to 1,300 s each on 8 vCPUs (AMD EPYC).", "r²SCAN relaxation, 5 runs (120 to 121 atoms): 287 to 506 s each on 16 vCPUs (AMD EPYC, Intel Xeon).", "PBEsol single point, with a search for lower electronic states, in the DFT code, 4 runs (120 to 121 atoms): 23 to 73 s each on one H100.", "PBEsol single point, with a search for lower electronic states, in the DFT code, 2 runs (120 atoms): 21 to 31 s each on one H200.", "RPBE single point, with a search for lower electronic states, in the DFT code, 4 runs (120 to 121 atoms): 40 to 82 s each on one H100.", "RPBE single point, with a search for lower electronic states, in the DFT code, 2 runs (120 atoms): 23 to 26 s each on one H200.", "r²SCAN relaxation (120 atoms): 27 s on one H200.", "r²SCAN relaxation, 5 runs (120 to 121 atoms): 22 to 36 s each on one H100.", "r²SCAN single point, with a search for lower electronic states, in the DFT code (120 atoms): 118 s on one H200.", "r²SCAN single point, with a search for lower electronic states, in the DFT code, 3 runs (120 to 121 atoms): 60 to 93 s each on one H100."]}